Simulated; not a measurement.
{"formula": "Zn4InSe5", "space_group": "R3m", "property": "magnetic moments under pressure", "method": {"name": "r²SCAN+rVV10, from cells of slightly less and more volume with the shape and atoms relaxed, at 0 K", "program": "dft", "known_error": "In our tests of r²SCAN on three strongly magnetic metals, the net moment's fall with pressure was within 12% of the measured one in two of them, but three times too small in YFe₂, and in 29 crystals whose d ln m/d ln V was 1 or more, another meta-GGA found no magnetic order in half, and typically differed by a factor of two in the rest."}, "caution": "Some of these results are doubtful; see the notes after them.", "values": {"log_moment_slope_with_log_volume": 0.1, "hydrostatic_bulk_modulus_GPa": 57.9}, "structure": {"cell": {"a": 4.016, "c": 52.073}, "sites": [["Zn", "3a", 0, 0, 0], ["Zn", "3a", 0, 0, 0.1866], ["Zn", "3a", 0, 0, 0.3955], ["Zn", "3a", 0, 0, 0.7911], ["In", "3a", 0, 0, 0.5918], ["Se", "3a", 0, 0, 0.1395], ["Se", "3a", 0, 0, 0.3482], ["Se", "3a", 0, 0, 0.5354], ["Se", "3a", 0, 0, 0.7439], ["Se", "3a", 0, 0, 0.9526]], "relaxed_in": "r²SCAN+rVV10", "starting_structure": "a calculated one from the Alexandria database"}, "ground_state": {"method": "r²SCAN+rVV10", "program": "dft", "energy_above_hull_meV_per_atom": 109, "magnetic_order": "antiferromagnetic", "kind_of_order_is_decided_in_this_method": false}, "notes_on_the_results": {"notes": ["With 2% less and more volume (steps of 0.02 in ln V), and the shape and atoms relaxed, in the same magnetic order, the pressure changes by +1.21 and −1.11 GPa, which is a bulk modulus of 57.9 GPa. Each 1% of volume changes a by 0.35% and c by 0.29%.", "The integral of the spin density's size, which is 0.10 μB per atom, changes by −0.19% when squeezed and by +0.20% when stretched, so d ln m/d ln V is 0.10.", "Its elastic constants didn't settle whether the structure is mechanically stable, and these results are for it with its symmetry kept.", "The remaining notes are on the crystal's structure and ground state.", "The magnetic order is undecided, since the lowest states are too close to rank with confidence. DFT often gives a metal weak moments that the real one lacks, so this one's may not be real."]}, "run_times": {"this_property": ["r²SCAN+rVV10 relaxation in a fixed cell, 5 runs (20 atoms, 256 k-points, spin-polarised): from 1.9 min (3 steps) to 3.0 min (4 steps) on 16 vCPUs (Intel Xeon), summing to 12 min."]}}